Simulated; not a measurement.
{"formula": "Rb3MgHg2Cl9", "space_group": "P-3m1", "property": "orbital make-up of the electronic states", "method": {"name": "r²SCAN+rVV10, with Löwdin's projections of the states", "program": "our DFT code", "known_error": "In our tests on 61 crystals, our DFT code and VASP agreed within 0.05 eV on a centre and 1 point on a share nine times in ten, but another choice of orbitals often changes a share by 10 to 60% of itself, and typically moves a centre by 0.1 eV, or by 0.3 for an early metal's d and 0.7 for a metal's p."}, "notes": ["Our DFT code projects the states on free atoms' orbitals, made orthogonal by Löwdin's method, and our own script averages over energy, so counts and shares are approximate.", "A shell's centre is the mean energy of the middle 80% of its filled states, over all its element's atoms, and its marks are the means around their 10% and 90% points. Its count includes its share of the bonds, so a formally empty shell has one too.", "Energies are from the valence-band top, and states are counted down to −17 eV. A shell may have gaps between its marks, so its centre is a mean and needn't be a level. Weight in a distant band can pull a mark far out, and the centre too.", "The shares of the highest filled and the lowest empty state are means over any states that are degenerate with them. Those within 0.3 eV can differ, since a flatter band nearby can outweigh that state.", "These states are calculated without spin–orbit coupling, which would split Hg 5d and Rb 4p.", "The remaining notes are on the crystal's structure and ground state.", "The gap of a halide in r²SCAN+rVV10 is typically 25 to 35% too narrow, by our tests."], "caution": "Some of these results are doubtful; see the notes after them.", "values": {"filled_shells": {"Rb 4p": {"electrons_per_atom": 6.0, "centre_eV": -9.12, "lower_mark_eV": -9.2, "upper_mark_eV": -9.1}, "Hg 5d": {"electrons_per_atom": 10.0, "centre_eV": -5.49, "lower_mark_eV": -6.1, "upper_mark_eV": -3.5}, "Cl 3p": {"electrons_per_atom": 5.7, "centre_eV": -1.66, "lower_mark_eV": -4.0, "upper_mark_eV": -0.7}}, "shares_within_0.3_eV_of_the_valence_band_top_percent": {"Cl 3p": 81, "Hg 5d": 17, "the rest": 2}, "shares_within_0.3_eV_of_the_conduction_band_bottom_percent": {"Cl 3p": 13, "the rest": 87}, "shares_of_the_highest_filled_state_percent": {"Cl 3p": 81, "Hg 5d": 18, "the rest": 1}, "shares_of_the_lowest_empty_state_percent": {"Cl 3p": 8, "the rest": 92}}, "structure": {"cell": {"a": 7.288, "c": 8.94}, "sites": [["Rb", "1a", 0, 0, 0], ["Rb", "2d", "1/3", "2/3", 0.3321], ["Mg", "1b", 0, 0, 0.5], ["Hg", "2d", "1/3", "2/3", 0.825], ["Cl", "3e", 0.5, 0, 0], ["Cl", "6i", 0.161, 0.839, 0.6594]], "relaxed_in": "r²SCAN+rVV10", "starting_structure": "a calculated one from the Alexandria database"}, "ground_state": {"method": "r²SCAN+rVV10", "program": "our DFT code", "energy_above_hull_meV_per_atom": 37, "magnetic_order": "none"}, "notes_on_the_results": {"notes": ["The highest energy at which Rb 4p holds most of the states is −9.09 eV, and the next band begins 2.80 eV above that.", "The rest of the states lies in shells that aren't named, such as most elements' outer s, or in no orbital, as between the atoms. At the conduction-band bottom it is so large that the named shells are a poor description. Most metals' empty p shells aren't projected on, so their neighbours' counts and shares take in part of that weight."]}, "run_times": {"this_property": ["Our DFT code, r²SCAN+rVV10 single point with density of states (15 atoms, 48 k-points, 567-point k-mesh for the density of states): 25 s on 16 vCPUs (Intel Xeon)."]}}